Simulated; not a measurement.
{"formula": "La2Pt2O7", "space_group": "Fd-3m", "property": "band gap under pressure", "method": {"name": "r²SCAN, from cells of slightly less and more volume with the shape and atoms relaxed, at 0 K", "program": "dft", "known_error": "In our tests of r²SCAN on nine mostly stiff crystals without moments, the gap's dE/d ln V was on average 1.0 eV from the measured one and its dE/dP 7 meV per GPa, though a soft crystal's error per GPa can be many times that."}, "notes": ["The slopes leave out spin–orbit coupling, which can change them.", "The remaining notes are on the crystal's structure and ground state.", "In our tests on compounds of Rh, Ir, Pd, Pt or Au with oxygen or a halogen, the gap in r²SCAN was typically 30 to 50% narrower than HSE06's, which may itself be too wide."], "structure": {"origin_choice": 2, "cell": {"a": 10.541}, "sites": [["La", "16c", 0, 0, 0], ["Pt", "16d", 0.5, 0.5, 0.5], ["O", "8a", 0.125, 0.125, 0.125], ["O", "48f", 0.4188, 0.125, 0.125]], "relaxed_in": "r²SCAN", "starting_structure": "a calculated one from the Materials Project"}, "values": {"gap_slope_with_pressure_meV_per_GPa": 11.9, "gap_slope_with_log_volume_eV": -2.29, "least_direct_gap_slope_with_log_volume_eV": -3.06, "hydrostatic_bulk_modulus_GPa": 192}, "ground_state": {"method": "r²SCAN", "program": "dft", "energy_above_hull_meV_per_atom": 1, "band_gap_eV": 1.25, "band_gap_with_spin_orbit_eV": 1.19, "magnetic_order": "none"}, "notes_on_the_results": {"notes": ["With 2% less and more volume (steps of 0.02 in ln V), and the shape and atoms relaxed, the pressure changes by +4.01 and −3.66 GPa, which is a bulk modulus of 192 GPa.", "The r²SCAN gap changes by +46 meV when squeezed and by −45 meV when stretched, so dE/d ln V is −2.29 eV and dE/dP is 11.9 meV per GPa.", "The least direct gap changes by +62 meV when squeezed and by −60 meV when stretched, so its dE/d ln V is −3.06 eV and its dE/dP is 16.0 meV per GPa."]}, "run_times": {"this_property": ["r²SCAN relaxation in a fixed cell, 3 runs (22 atoms, 5×5×5 k-mesh): from 7 s (1 step) to 13 s (3 steps) on 16 vCPUs (AMD EPYC), summing to 31 s.", "r²SCAN single point with band energies, 3 runs (22 atoms, 3×3×3 k-mesh, bands at 9 k-points): 11 to 12 s each on 4 vCPUs (AMD EPYC), summing to 34 s.", "Together these used 11 vCPU-minutes."]}}